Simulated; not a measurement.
{"formula": "NiCoSnF6", "space_group": "P312", "property": "orbital make-up of the electronic states", "method": {"name": "r²SCAN+U (U = 2.4 eV on Ni and 2.3 eV on Co), with Löwdin's projections of the states", "program": "our DFT code", "known_error": "In our tests on eleven compounds of Cr to Ni, VASP's U, which acts on other orbitals than our DFT code's, gave the d states 1 to 9 points more of the valence edge, in one made the lowest empty state another band's, and moved the d states' centre up by up to 0.4 eV and the anion's p down by up to 0.6 in the five where those were compared, while another choice of orbitals often changes a share by 10 to 60% of itself."}, "notes": ["Our DFT code projects the states on free atoms' orbitals, made orthogonal by Löwdin's method, and our own script averages over energy, so counts and shares are approximate.", "A shell's centre is the mean energy of the middle 80% of its filled states, over all its element's atoms, and its marks are the means around their 10% and 90% points. Its count includes its share of the bonds, so a formally empty shell has one too.", "What a shell has below the lowest energy that is counted, as in the 2s bands of N, O and F, is left out, so its count can be short.", "Energies are from the valence-band top, and states are counted down to −12 eV, or −17 for Sn 5s. A shell may have gaps between its marks, so its centre is a mean and needn't be a level. Weight in a distant band can pull a mark far out, and the centre too.", "The U lowers the filled states of the shell that it acts on and raises the empty ones, so these figures depend on its size.", "The shares of the highest filled and the lowest empty state are means over any states that are degenerate with them. Those within 0.3 eV can differ, since a flatter band nearby can outweigh that state.", "The rest of the states lies in shells that aren't named, such as most elements' outer s, or in no orbital, as between the atoms. Most metals' empty p shells aren't projected on, so their neighbours' counts and shares take in part of that weight.", "These states are calculated without spin–orbit coupling, which would split Sn 5p.", "The remaining notes are on the crystal's structure and ground state.", "In our tests on five chlorides and bromides, the gap in r²SCAN with a U was up to 1.5 eV too narrow. We have tested no fluoride, whose gap may be several eV too narrow.", "r²SCAN+U can choose the wrong magnetic order, or give one to a crystal that really has none."], "caution": "The crystal's structure or ground state is in some doubt; see the notes after the results.", "structure": {"cell": {"a": 5.327, "c": 5.112}, "sites": [["Ni", "1a", 0, 0, 0], ["Co", "1c", "1/3", "2/3", 0], ["Sn", "1f", "2/3", "1/3", 0.5], ["F", "6l", 0.0232, 0.3285, 0.2133]], "relaxed_in": "r²SCAN+U (U = 2.4 eV on Ni and 2.3 eV on Co)", "starting_structure": "a calculated one from the Alexandria database"}, "values": {"filled_shells": {"Ni 3d": {"electrons_per_atom": 8.1, "centre_eV": -3.08, "lower_mark_eV": -6.2, "upper_mark_eV": -1.8}, "Co 3d": {"electrons_per_atom": 7.1, "centre_eV": -2.69, "lower_mark_eV": -5.9, "upper_mark_eV": -0.7}, "Sn 5s": {"electrons_per_atom": 1.9, "centre_eV": -3.37, "lower_mark_eV": -7.4, "upper_mark_eV": -0.3}, "Sn 5p": {"electrons_per_atom": 0.6, "centre_eV": -5.1, "lower_mark_eV": -6.4, "upper_mark_eV": -2.5}, "F 2p": {"electrons_per_atom": 5.7, "centre_eV": -4.56, "lower_mark_eV": -6.3, "upper_mark_eV": -2.5}}, "shares_within_0.3_eV_of_the_valence_band_top_percent": {"F 2p": 38, "Sn 5s": 33, "Co 3d": 23, "Ni 3d": 3, "the rest": 2}, "shares_within_0.3_eV_of_the_conduction_band_bottom_percent": {"Co 3d": 52, "Ni 3d": 35, "Sn 5p": 6, "F 2p": 4, "the rest": 3}, "shares_of_the_highest_filled_state_percent": {"F 2p": 41, "Sn 5s": 36, "Co 3d": 19, "Ni 3d": 3, "the rest": 1}, "shares_of_the_lowest_empty_state_percent": {"Co 3d": 83, "Ni 3d": 13, "F 2p": 2, "Sn 5p": 1, "the rest": 1}}, "ground_state": {"method": "r²SCAN+U", "program": "our DFT code", "energy_above_hull_meV_per_atom": 56, "magnetic_order": "antiferromagnetic"}, "notes_on_the_results": {"notes": ["The remaining notes are on the crystal's structure and ground state.", "The electrons with a U may settle in several states, and this is the lowest that a search found in this cell."]}, "run_times": {"this_property": ["Our DFT code, r²SCAN+U single point with density of states (18 atoms, 108 k-points, 864-point k-mesh for the density of states, spin-polarised): 68 s on 16 vCPUs (AMD EPYC)."]}}